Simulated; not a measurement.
{"formula": "Zr6AuIn", "space_group": "P4/mmm", "property": "relaxed structure and formation energy", "method": {"name": "r²SCAN", "program": "our DFT code", "known_error": "On alloys and other crystals with few anions or none in our tests, it missed measured formation enthalpies by 0.05 eV per atom and volumes by 1.5% on average. Its competing phases and elements may have used any of our builds. Put on one zero, their energies agreed within 0.13 meV per atom in nine of ten, but about one magnetic run in fifty ended in another state."}, "notes": ["A learned potential took the relaxation's first steps, and DFT finished it. No distortion of lower symmetry was looked for, except any that an order of spins or orbitals brings, so the crystal may be unstable against one.", "The values with spin–orbit coupling rest on a further run, with no atom moved. All the others leave it out. In our tests on six compounds, our DFT code and VASP differed by 0.01 eV per atom on average in the coupling's effect on the formation energy.", "The hull is built from a list of measured and predicted phases of these elements, in the same method. Most of those were relaxed by a learned potential and then loosely by DFT, which in a few left the potential's cell as it was.", "In our tests the cohesive energies of 22 transition metals missed by 0.4 eV per atom on average, and a compound carries its elements' errors in proportion.", "The states at the Fermi level are averaged over about 0.1 eV.", "A label such as Zr1 counts that element's sites, in the structure's order.", "The formation energy is relative to ω-Zr (lower in r²SCAN than its usual form), fcc Au and tetragonal In."], "values": {"formation_energy_eV_per_atom": -0.281, "energy_above_hull_meV_per_atom": 55, "cohesive_energy_eV_per_atom": 5.28, "band_gap_eV": 0.0, "states_at_fermi_level_per_eV_per_atom": 0.88, "unenhanced_sommerfeld_coefficient_mJ_per_K2_per_mol_of_atoms": 2.07, "density_g_per_cm3": 8.27, "volume_Å3_per_atom": 21.57, "magnetic_order": "none", "formation_energy_with_spin_orbit_eV_per_atom": -0.295, "band_gap_with_spin_orbit_eV": 0.0, "states_at_fermi_level_with_spin_orbit_per_eV_per_atom": 0.91, "dimensions_of_bonding": 3, "is_polar": false, "nearest_neighbours_Å": {"Zr–Au": 3.1, "Zr–Zr": 3.1, "Zr–In": 3.12}, "neighbours": {"Zr1": "8 Zr at 3.10 Å and 4 Au at 3.12 Å [cuboctahedron]", "Zr2": "4 In at 3.12 Å and 8 Zr at 3.16 Å [cuboctahedron]", "Zr3": "8 Zr (2 at 3.10, 4 at 3.12 and 2 at 3.16 Å), 2 Au at 3.10 Å and 2 In at 3.16 Å [cuboctahedron]", "Au": "12 Zr (8 at 3.10 and 4 at 3.12 Å) [cuboctahedron]", "In": "12 Zr (4 at 3.12 and 8 at 3.16 Å) [cuboctahedron]"}, "lowest_mixture_of_other_formulas": [{"formula": "Zr3Au", "space_group": "Pm-3n", "share_of_atoms": 0.5, "formation_energy_eV_per_atom": -0.375, "structure_is_from": "the Materials Project"}, {"formula": "Zr3In", "space_group": "Pm-3m", "share_of_atoms": 0.5, "formation_energy_eV_per_atom": -0.298, "structure_is_from": "the Materials Project"}], "energy_above_that_mixture_meV_per_atom": 55}, "structure": {"cell": {"a": 4.415, "c": 8.852}, "sites": [["Zr", "1a", 0, 0, 0], ["Zr", "1b", 0, 0, 0.5], ["Zr", "4i", 0, 0.5, 0.2452], ["Au", "1c", 0.5, 0.5, 0], ["In", "1d", 0.5, 0.5, 0.5]], "relaxed_in": "r²SCAN", "before_relaxation": {"source": "a calculated one from the Alexandria database", "space_group": "P4/mmm", "cell": {"a": 4.433, "c": 8.853}, "sites": [["Zr", "1a", 0, 0, 0], ["Zr", "1b", 0, 0, 0.5], ["Zr", "4i", 0, 0.5, 0.2456], ["Au", "1c", 0.5, 0.5, 0], ["In", "1d", 0.5, 0.5, 0.5]]}}, "notes_on_the_results": {"notes": ["Another structure of this formula, one from Alexandria in space group Pm-3, lies 54 meV per atom below the crystal. That structure has a formation energy of −0.335 eV per atom and 21.5 Å³ per atom, and is listed with 8 atoms in its primitive cell. On its own mesh of k-points, that structure's gap is zero in r²SCAN.", "No lower state came from starting with parallel or opposed spins."]}, "run_times": {"relaxation_and_ground_state": ["The learned potential PET-MAD, first guess at the structure, which DFT may not use (8 atoms): 12 s on 4 vCPUs (AMD EPYC).", "Our DFT code, r²SCAN single point, 17 runs: from 8 s (8 atoms, 196 k-points, light settings) to 42 s (16 atoms, 98 k-points, spin-polarised, light settings) on 4 vCPUs (Intel Xeon), summing to 6.4 min.", "Our DFT code, r²SCAN relaxation (8 atoms, 216 k-points, 4 steps): 20 s on 4 vCPUs (Intel Xeon).", "Our DFT code, r²SCAN single point with band energies (8 atoms, 294 k-points, bands at 144 k-points): 6 s on 16 vCPUs (Intel Xeon).", "Our DFT code, r²SCAN single point with density of states (8 atoms, 128 k-points, 1,024-point k-mesh for the density of states): 18 s on 4 vCPUs (Intel Xeon).", "Our DFT code, r²SCAN+SOC single point with density of states (8 atoms, 128 k-points, 1,024-point k-mesh for the density of states): 9 s on 16 vCPUs (AMD EPYC).", "Together these used 33 vCPU-minutes."]}}